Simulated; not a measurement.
{"formula": "C15H14FNO2", "space_group": "C2", "property": "orbital make-up of the electronic states", "method": {"name": "r²SCAN+rVV10, with Löwdin's projections of the states", "program": "our DFT code", "known_error": "In our tests on 61 crystals, our DFT code and VASP agreed within 0.05 eV on a centre and 1 point on a share nine times in ten, but another choice of orbitals often changes a share by 10 to 60% of itself, and typically moves a centre by 0.1 eV, or by 0.3 for an early metal's d and 0.7 for a metal's p."}, "notes": ["Our DFT code projects the states on free atoms' orbitals, made orthogonal by Löwdin's method, and our own script averages over energy, so counts and shares are approximate.", "A shell's centre is the mean energy of the middle 80% of its filled states, over all its element's atoms, and its marks are the means around their 10% and 90% points. Its count includes its share of the bonds, so a formally empty shell has one too.", "Energies are from the valence-band top, and states are counted down to −12 eV. A shell may have gaps between its marks, so its centre is a mean and needn't be a level. Weight in a distant band can pull a mark far out, and the centre too.", "The shares of the highest filled and the lowest empty state are means over any states that are degenerate with them. Those within 0.3 eV can differ, since a flatter band nearby can outweigh that state.", "The rest of the states lies in shells that aren't named, such as most elements' outer s, or in no orbital, as between the atoms.", "The remaining notes are on the crystal's structure and ground state.", "In a crystal of molecules, the gap in r²SCAN+rVV10 was typically 35 to 45% narrower than by G₀W₀ in our tests."], "caution": "Some of these results are doubtful; see the notes after them.", "values": {"filled_shells": {"C 2p": {"electrons_per_atom": 2.8, "centre_eV": -5.42, "lower_mark_eV": -9.8, "upper_mark_eV": -1.5}, "H 1s": {"electrons_per_atom": 0.7, "centre_eV": -6.15, "lower_mark_eV": -10.1, "upper_mark_eV": -3.0}, "O 2p": {"electrons_per_atom": 4.4, "centre_eV": -5.01, "lower_mark_eV": -9.0, "upper_mark_eV": -1.3}, "N 2p": {"electrons_per_atom": 3.4, "centre_eV": -4.06, "lower_mark_eV": -8.4, "upper_mark_eV": -1.2}, "F 2p": {"electrons_per_atom": 5.2, "centre_eV": -6.57, "lower_mark_eV": -9.6, "upper_mark_eV": -3.8}}, "shares_within_0.3_eV_of_the_valence_band_top_percent": {"C 2p": 63, "O 2p": 32, "H 1s": 2, "N 2p": 1, "the rest": 2}, "shares_within_0.3_eV_of_the_conduction_band_bottom_percent": {"C 2p": 66, "N 2p": 23, "O 2p": 4, "H 1s": 2, "the rest": 4}, "shares_of_the_highest_filled_state_percent": {"C 2p": 63, "O 2p": 33, "H 1s": 2, "N 2p": 1, "the rest": 2}, "shares_of_the_lowest_empty_state_percent": {"C 2p": 65, "N 2p": 23, "O 2p": 6, "H 1s": 1, "the rest": 5}}, "structure": {"cell": {"a": 19.687, "b": 5.386, "c": 12.637, "beta": 116.29}, "sites": [["C", "4c", 0.017, 0, 0.2757], ["C", "4c", 0.04, 0.049, 0.3959], ["C", "4c", 0.0342, 0.1669, 0.8138], ["C", "4c", 0.0454, 0.7906, 0.2415], ["C", "4c", 0.0902, 0.8917, 0.4807], ["C", "4c", 0.1009, 0.6426, 0.3292], ["C", "4c", 0.1119, 0.2903, 0.0093], ["C", "4c", 0.1212, 0.6901, 0.4474], ["C", "4c", 0.1793, 0.4669, 0.7464], ["C", "4c", 0.1771, 0.6852, 0.8023], ["C", "4c", 0.1858, 0.1688, 0.0907], ["C", "4c", 0.1863, 0.9437, 0.146], ["C", "4c", 0.193, 0.3282, 0.3755], ["C", "4c", 0.2461, 0.3415, 0.7716], ["C", "4c", 0.2545, 0.2845, 0.1152], ["H", "4c", 0.0163, 0.8622, 0.919], ["H", "4c", 0.0178, 0.2116, 0.4204], ["H", "4c", 0.0486, 0.3407, 0.7836], ["H", "4c", 0.084, 0.3593, 0.0621], ["H", "4c", 0.1064, 0.9249, 0.5733], ["H", "4c", 0.1226, 0.4515, 0.9657], ["H", "4c", 0.1233, 0.775, 0.7814], ["H", "4c", 0.1335, 0.849, 0.1263], ["H", "4c", 0.1611, 0.5695, 0.5146], ["H", "4c", 0.1751, 0.2163, 0.4309], ["H", "4c", 0.2137, 0.2075, 0.3274], ["H", "4c", 0.2378, 0.4563, 0.431], ["H", "4c", 0.2451, 0.1687, 0.7271], ["H", "4c", 0.2549, 0.4557, 0.0703], ["O", "4c", 0.0226, 0.7305, 0.1281], ["O", "4c", 0.1306, 0.4597, 0.2885], ["N", "4c", 0.0613, 0.1147, 0.9239], ["F", "4c", 0.1136, 0.3713, 0.6635]], "relaxed_in": "r²SCAN+rVV10", "starting_structure": "a measured one from the Crystallography Open Database"}, "ground_state": {"method": "r²SCAN+rVV10", "program": "our DFT code", "energy_above_hull_meV_per_atom": 245, "magnetic_order": "none"}, "notes_on_the_results": {"notes": ["What a shell has below the lowest energy that is counted, as in the 2s bands of N, O and F, is left out, so its count can be short. That limit may run through a band here, so the marks and centres of H 1s may depend on it.", "The remaining notes are on the crystal's structure and ground state.", "Its volume ends 8% smaller than in the measured structure from which it began. The calculation leaves out thermal and zero-point expansion."]}, "run_times": {"this_property": ["Our DFT code, r²SCAN+rVV10 single point with density of states (66 atoms, 5×5×5 k-mesh, 11×11×11 k-mesh for the density of states): 9.3 min on 16 vCPUs (AMD EPYC)."]}}